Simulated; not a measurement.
{"formula": "NbPt2", "space_group": "Immm", "property": "surface energy and work function", "of": {"face": "(0 0 1)", "termination": "Pt, with Nb at 1.40 Å beneath it as cut"}, "method": {"name": "r²SCAN on a slab", "program": "dft", "known_error": "In our r²SCAN tests, work functions were 0.2 eV too low on average and up to 0.7 (37 faces of 16 crystals), and five elements' mean surface energies within 21% of measurement; compounds' are untested."}, "notes": ["The surface stress is rough: in our test on one face of a metal, it went from 0.8 to 1.9 N/m with the mesh and the thickness.", "The cut breaks 35.9 Pt–Pt (2.83 Å) and 17.9 Nb–Pt (2.86 Å) bonds per nm², for the two new faces together.", "The slab is bare and stoichiometric. A learned potential (PET-OMat) chose its cut and starting positions, from which r²SCAN relaxed it. A reconstruction may have been missed, and no other thickness was tried.", "The values leave out spin–orbit coupling."], "caution": "The crystal's structure or ground state is in some doubt; see the notes after the results.", "values": {"surface_energy_J_per_m2": 2.39, "work_function_eV": 5.22, "tensile_surface_stress_averaged_over_directions_N_per_m": 2.9, "outer_atoms_move_out_from_slab_middle_A": {"Pt": -0.05}}, "structure": {"cell": {"a": 2.808, "b": 3.969, "c": 8.519}, "sites": [["Nb", "2a", 0, 0, 0], ["Pt", "4i", 0, 0, 0.3356]], "relaxed_in": "r²SCAN", "starting_structure": "a measured one from the Crystallography Open Database", "slab": {"atoms": 12, "thickness_A": 17.0, "surface_cell": {"a": 2.81, "b": 3.97, "gamma": 90.0}}}, "ground_state": {"method": "r²SCAN", "program": "dft", "energy_above_hull_meV_per_atom": 0, "magnetic_order": "none"}, "notes_on_the_results": {"notes": ["The remaining notes are on the crystal's structure and ground state.", "Learned potentials relaxed some other structures of this formula and put them higher, and DFT didn't calculate them, so one may still be lower."]}, "run_times": {"this_property": ["The learned potential PET-OMat, first guess at the structure, which DFT may not use (3 atoms): 16 s on 4 vCPUs (AMD EPYC).", "The learned potential PET-OMat, screening and relaxations of candidate slabs, 3 runs (at most 112 atoms): from 16 s (1 face) to 88 s (13 faces) on 16 vCPUs, summing to 2.2 min.", "r²SCAN relaxation in a fixed cell, 3 runs (cell with vacuum): from 31 s (12 atoms, 104 k-points, 3 steps) to 6.1 min (21 atoms, 64 k-points, 18 steps) on 16 vCPUs, summing to 7.5 min.", "r²SCAN single point, 3 runs (cell with vacuum): from 38 s (12 atoms, 240 k-points) to 72 s (21 atoms, 144 k-points) on 16 vCPUs, summing to 2.7 min.", "r²SCAN single point, 3 runs (3 atoms): from 35 s (4,176 k-points) to 79 s (4,560 k-points) on 4 vCPUs (AMD EPYC), summing to 2.8 min.", "Together these used 3.5 vCPU-hours.", "These runs were for 3 cuts of its faces together."]}}